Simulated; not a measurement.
{"material": "amorphous Hf₀.₈Al₀.₂O₁.₉ on GaSb", "family": "amorphous insulators on silicon, germanium and other cubic channels", "design": {"channel": "GaSb", "host": "Hf", "guest": "Al", "share": 0.2, "nitrogen": 0}, "what": "one cell of amorphous Hf₀.₈Al₀.₂O₁.₉", "formula": "Al8Hf32O76", "method": "Quenched from the melt with the learned potential PET-MAD, which also gave the vibrations, and relaxed with its cell in r²SCAN (our DFT code). The gap with vibrations is from one snapshot, so its difference from the gap at rest is noisy. A gap is at Γ. It passes over one filled level for every 20 anions, and up to as many empty ones that are spread over fewer than ten atoms. The optical permittivity is from r²SCAN in VASP.", "check_against_measurements": {"summary": "This method failed its check, against internal photoemission from one group on 12 channels and photoemission from seven groups on silicon. Between channels, a change in the insulator's conduction edge over the channel's valence edge was 0.68 eV off (root mean square), where 0.5 was allowed and predicting no change gives 0.70. A change of insulator was 0.69 eV off for electrons, against 0.64, and 0.87 for holes, against 0.92. Without silica, both were about twice as far off as predicting no change. Against internal photoemission, the conduction edges of insulators other than silica lay 0.5 eV too low on silicon, on average, and 0.5 eV too high on germanium. Barriers for holes were 0.7 eV too high on average, and Al₂O₃'s and HfO₂'s on silicon 0.9 to 2.3 eV too high. Nine of the alloy channels weren't compared, SiGe among them. The channel's gap, which the barrier for electrons subtracts, is unchecked, as are the density, the permittivity and the bonds.", "properties": {}}, "caveats": ["By our own rule, a cell is partly crystallised if its cations' strongest Bragg peak is over half a perfect crystal's. Glassy ones have 0.15 to 0.4 of it, and some lie between.", "The hybrid's gaps of these glasses can miss those of real films by about 2 eV either way. Silica's is 9.9 eV against a measured 8.9 (Afanas'ev and Stesmans, 2000)."], "quench_ps": 14.7, "partly_crystallised": false, "density_g_cm3": 7.856, "optical_permittivity_zz": 3.791, "gap_ev": {"r2scan": 4.603, "hse06": 5.686, "dielectric_dependent_pbe0": 6.573, "dielectric_dependent_pbe0_with_vibrations": 6.382}, "cations": {"Al": {"anions_around": 4.25, "median_bond_angstrom": 1.78}, "Hf": {"anions_around": 6.25, "median_bond_angstrom": 2.112}}, "largest_force_left_ev_angstrom": 0.019, "structure_from_learned_potential": {"lattice_angstrom": [[11.477, 0.0, 0.0], [0.0, 11.477, 0.0], [0.0, 0.0, 11.477]], "sites_fractional": [["O", 0.1512, 0.9617, 0.3769], ["Al", 0.1158, 0.2766, 0.8576], ["O", 0.9841, 0.8923, 0.2118], ["O", 0.0131, 0.4976, 0.4021], ["Hf", 0.8681, 0.5741, 0.0301], ["O", 0.6974, 0.9823, 0.5821], ["Hf", 0.1556, 0.7279, 0.761], ["O", 0.7489, 0.7824, 0.3362], ["Hf", 0.2666, 0.4853, 0.6684], ["O", 0.7729, 0.6414, 0.8747], ["O", 0.3314, 0.438, 0.2841], ["Hf", 0.0549, 0.042, 0.2551], ["O", 0.4349, 0.4957, 0.5827], ["Hf", 0.7166, 0.8111, 0.9435], ["O", 0.9549, 0.4928, 0.8844], ["O", 0.2114, 0.8048, 0.1163], ["Hf", 0.493, 0.6752, 0.6671], ["Hf", 0.2902, 0.0547, 0.4463], ["O", 0.5693, 0.7086, 0.963], ["Hf", 0.1421, 0.6234, 0.4447], ["O", 0.1558, 0.4172, 0.8058], ["O", 0.5658, 0.9261, 0.4273], ["O", 0.35, 0.2583, 0.146], ["O", 0.4019, 0.0611, 0.3068], ["O", 0.6642, 0.5784, 0.1023], ["Hf", 0.2211, 0.9368, 0.0169], ["O", 0.5029, 0.1637, 0.8412], ["O", 0.1404, 0.6048, 0.2613], ["Hf", 0.688, 0.8112, 0.4942], ["O", 0.6209, 0.1476, 0.3847], ["O", 0.0407, 0.7552, 0.4373], ["Hf", 0.4603, 0.9742, 0.8309], ["O", 0.1324, 0.6036, 0.627], ["O", 0.312, 0.6685, 0.4119], ["O", 0.921, 0.3332, 0.675], ["O", 0.9376, 0.0487, 0.407], ["O", 0.3451, 0.9036, 0.4933], ["Hf", 0.0243, 0.9093, 0.5019], ["Hf", 0.4715, 0.2346, 0.2849], ["O", 0.7797, 0.1247, 0.7501], ["O", 0.3291, 0.2422, 0.4295], ["Hf", 0.4606, 0.2969, 0.5666], ["Hf", 0.8702, 0.2741, 0.0771], ["O", 0.5497, 0.1138, 0.154], ["Al", 0.1064, 0.4995, 0.933], ["Al", 0.5846, 0.0581, 0.5085], ["Hf", 0.8, 0.157, 0.337], ["O", 0.6168, 0.9683, 0.9103], ["O", 0.7552, 0.4714, 0.4102], ["O", 0.777, 0.299, 0.2352], ["O", 0.3438, 0.3149, 0.7045], ["Al", 0.3559, 0.2106, 0.8181], ["O", 0.0406, 0.5561, 0.074], ["O", 0.7891, 0.8645, 0.7905], ["Hf", 0.9775, 0.1871, 0.5944], ["Al", 0.8058, 0.9847, 0.6945], ["O", 0.3116, 0.0659, 0.7676], ["O", 0.8691, 0.5376, 0.2105], ["O", 0.4509, 0.8121, 0.2639], ["O", 0.5531, 0.5592, 0.7705], ["Al", 0.4069, 0.7927, 0.4138], ["Hf", 0.6768, 0.0556, 0.0488], ["O", 0.7495, 0.1962, 0.9812], ["Hf", 0.545, 0.9664, 0.2588], ["Hf", 0.2108, 0.6363, 0.1038], ["O", 0.7874, 0.4196, 0.0406], ["O", 0.9909, 0.72, 0.7838], ["O", 0.5513, 0.3628, 0.1897], ["O", 0.8598, 0.8202, 0.5646], ["O", 0.1472, 0.0841, 0.5628], ["O", 0.8421, 0.2469, 0.4838], ["O", 0.4537, 0.1145, 0.5604], ["O", 0.61, 0.2758, 0.6422], ["Hf", 0.1483, 0.016, 0.7255], ["Hf", 0.179, 0.2551, 0.1088], ["O", 0.8091, 0.9482, 0.0316], ["O", 0.9544, 0.01, 0.6491], ["O", 0.171, 0.1816, 0.2818], ["O", 0.8586, 0.5401, 0.6436], ["O", 0.065, 0.2935, 0.4923], ["Hf", 0.8403, 0.7091, 0.7048], ["O", 0.1776, 0.6392, 0.9215], ["Hf", 0.6992, 0.4658, 0.2436], ["Al", 0.8691, 0.4438, 0.7669], ["O", 0.7329, 0.0143, 0.2388], ["Hf", 0.6227, 0.5277, 0.9159], ["O", 0.2461, 0.2266, 0.9254], ["Hf", 0.4292, 0.5257, 0.4019], ["O", 0.2389, 0.4607, 0.4939], ["O", 0.6717, 0.7133, 0.64], ["O", 0.1429, 0.0729, 0.0915], ["O", 0.4971, 0.4171, 0.9591], ["Hf", 0.1838, 0.3373, 0.3745], ["O", 0.3859, 0.6086, 0.1075], ["O", 0.0685, 0.1716, 0.7613], ["Hf", 0.4034, 0.4241, 0.102], ["O", 0.1598, 0.8942, 0.8611], ["O", 0.5146, 0.3628, 0.4132], ["O", 0.2278, 0.4387, 0.042], ["O", 0.1372, 0.8615, 0.6377], ["Hf", 0.886, 0.4255, 0.5039], ["O", 0.7307, 0.4, 0.822], ["O", 0.3219, 0.641, 0.7261], ["Al", 0.0181, 0.5104, 0.2378], ["O", 0.0314, 0.286, 0.9903], ["O", 0.0824, 0.3679, 0.2199], ["Hf", 0.5362, 0.698, 0.1439], ["O", 0.3845, 0.9478, 0.9805], ["O", 0.8284, 0.7397, 0.0681], ["O", 0.5522, 0.5804, 0.2878], ["Hf", 0.6658, 0.2374, 0.7975], ["O", 0.5173, 0.7107, 0.4885], ["O", 0.6204, 0.8611, 0.124], ["Hf", 0.8212, 0.8591, 0.1966], ["O", 0.9242, 0.15, 0.1953], ["O", 0.4717, 0.837, 0.7352]]}, "structure_after_r2scan": {"lattice_angstrom": [[11.276, 0.055, 0.287], [0.055, 11.738, 0.042], [0.287, 0.042, 11.415]], "sites_fractional": [["O", 0.1559, 0.9694, 0.3787], ["Al", 0.1144, 0.2791, 0.8564], ["O", 0.0167, 0.9086, 0.1642], ["O", 0.0076, 0.5007, 0.4052], ["Hf", 0.8641, 0.5756, 0.0346], ["O", 0.6939, 0.9789, 0.5854], ["Hf", 0.1534, 0.729, 0.7586], ["O", 0.7755, 0.7956, 0.3336], ["Hf", 0.2666, 0.4854, 0.6606], ["O", 0.7697, 0.6445, 0.8757], ["O", 0.3312, 0.427, 0.2785], ["Hf", 0.0628, 0.0486, 0.2569], ["O", 0.4346, 0.4782, 0.5746], ["Hf", 0.7172, 0.8111, 0.9496], ["O", 0.9532, 0.4955, 0.8869], ["O", 0.2273, 0.7861, 0.1144], ["Hf", 0.4914, 0.6977, 0.6723], ["Hf", 0.2948, 0.0543, 0.4538], ["O", 0.5639, 0.7143, 0.9687], ["Hf", 0.1388, 0.6231, 0.4415], ["O", 0.1535, 0.4167, 0.8011], ["O", 0.5797, 0.9296, 0.4188], ["O", 0.3536, 0.2552, 0.1391], ["O", 0.4053, 0.0598, 0.3085], ["O", 0.6691, 0.5808, 0.0996], ["Hf", 0.1818, 0.921, 0.0306], ["O", 0.495, 0.1621, 0.8448], ["O", 0.1443, 0.5976, 0.2587], ["Hf", 0.6969, 0.8152, 0.4907], ["O", 0.6226, 0.1478, 0.39], ["O", 0.0554, 0.7643, 0.43], ["Hf", 0.4502, 0.9787, 0.8507], ["O", 0.1308, 0.6063, 0.6238], ["O", 0.3165, 0.6631, 0.4141], ["O", 0.9108, 0.3321, 0.6841], ["O", 0.9272, 0.0228, 0.3895], ["O", 0.3473, 0.9028, 0.4955], ["Hf", 0.0233, 0.9105, 0.5035], ["Hf", 0.4722, 0.2312, 0.2763], ["O", 0.7515, 0.1228, 0.7658], ["O", 0.3307, 0.2396, 0.4256], ["Hf", 0.4683, 0.2938, 0.5605], ["Hf", 0.8697, 0.2751, 0.0832], ["O", 0.5544, 0.1115, 0.1519], ["Al", 0.1064, 0.4978, 0.9314], ["Al", 0.5834, 0.0518, 0.5085], ["Hf", 0.8004, 0.153, 0.3404], ["O", 0.6067, 0.9636, 0.9273], ["O", 0.7536, 0.4586, 0.4149], ["O", 0.7733, 0.2947, 0.2441], ["O", 0.3388, 0.3087, 0.6948], ["Al", 0.3506, 0.2058, 0.8073], ["O", 0.0405, 0.5533, 0.0752], ["O", 0.7832, 0.8646, 0.7892], ["Hf", 0.9797, 0.1916, 0.6062], ["Al", 0.7912, 0.9915, 0.7032], ["O", 0.3047, 0.0636, 0.7675], ["O", 0.8656, 0.5417, 0.218], ["O", 0.4522, 0.8115, 0.2671], ["O", 0.5408, 0.5726, 0.7704], ["Al", 0.4041, 0.788, 0.4169], ["Hf", 0.6882, 0.0592, 0.0427], ["O", 0.753, 0.2043, 0.9836], ["Hf", 0.5484, 0.9619, 0.254], ["Hf", 0.2174, 0.6252, 0.0961], ["O", 0.7928, 0.4196, 0.0589], ["O", 0.9874, 0.7155, 0.7873], ["O", 0.5537, 0.362, 0.1793], ["O", 0.8677, 0.8169, 0.5624], ["O", 0.1435, 0.0875, 0.569], ["O", 0.8511, 0.2353, 0.4853], ["O", 0.452, 0.1134, 0.5631], ["O", 0.6094, 0.2864, 0.6506], ["Hf", 0.1407, 0.0145, 0.734], ["Hf", 0.1805, 0.2546, 0.1043], ["O", 0.8184, 0.9482, 0.0192], ["O", 0.941, 0.0179, 0.6484], ["O", 0.1689, 0.185, 0.2819], ["O", 0.8616, 0.5408, 0.6444], ["O", 0.0647, 0.3019, 0.5013], ["Hf", 0.8406, 0.71, 0.7027], ["O", 0.1797, 0.6344, 0.9145], ["Hf", 0.6994, 0.4611, 0.2461], ["Al", 0.8695, 0.45, 0.7709], ["O", 0.7386, 0.0166, 0.2256], ["Hf", 0.6158, 0.5395, 0.9091], ["O", 0.245, 0.2323, 0.9207], ["Hf", 0.4214, 0.5112, 0.3976], ["O", 0.2379, 0.462, 0.4866], ["O", 0.6745, 0.7173, 0.6398], ["O", 0.1509, 0.0804, 0.0902], ["O", 0.5103, 0.4041, 0.9448], ["Hf", 0.1848, 0.3362, 0.3715], ["O", 0.3961, 0.5931, 0.1055], ["O", 0.0618, 0.1703, 0.7719], ["Hf", 0.4094, 0.4148, 0.09], ["O", 0.1424, 0.891, 0.8655], ["O", 0.52, 0.3572, 0.4006], ["O", 0.2329, 0.4368, 0.034], ["O", 0.1322, 0.867, 0.6413], ["Hf", 0.8834, 0.4198, 0.5082], ["O", 0.7275, 0.4123, 0.8293], ["O", 0.3201, 0.6424, 0.7101], ["Al", 0.0169, 0.5097, 0.239], ["O", 0.0321, 0.2936, 0.9931], ["O", 0.0817, 0.3686, 0.2227], ["Hf", 0.5366, 0.6945, 0.1491], ["O", 0.35, 0.9512, 0.9873], ["O", 0.8416, 0.7434, 0.0661], ["O", 0.5535, 0.579, 0.2932], ["Hf", 0.6525, 0.2528, 0.8093], ["O", 0.5221, 0.7278, 0.4952], ["O", 0.6355, 0.8499, 0.1304], ["Hf", 0.8425, 0.8689, 0.1855], ["O", 0.9314, 0.1542, 0.1981], ["O", 0.4635, 0.8454, 0.7506]]}, "run_times": ["r²SCAN and HSE06 on the channel's crystal in our DFT code (8 atoms): 64 s on 16 vCPUs (AMD EPYC).", "melt, quench and vibrations of the glass with PET-MAD, 6 runs (116 atoms): 1,861 to 2,797 s each on 4 vCPUs (AMD EPYC).", "r²SCAN relaxation of the glass in our DFT code, 6 runs (116 atoms): 190 to 754 s each on 16 vCPUs (AMD EPYC, Intel Xeon).", "levels of the glass in our DFT code, once with HSE06 and twice with dielectric-dependent PBE0, 6 runs (116 atoms): 586 to 992 s each on 16 vCPUs (AMD EPYC, Intel Xeon).", "melt and quench of the insulator on the channel with PET-MAD, 10 runs (245 atoms): 1,078 to 1,524 s each on 16 vCPUs (AMD EPYC).", "r²SCAN relaxation of the stack in our DFT code, 10 runs (245 atoms): 314 to 802 s each on 16 vCPUs (AMD EPYC, Intel Xeon)."]}